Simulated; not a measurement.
{"formula": "LaPdGa", "space_group": "Pnma", "property": "surface energy and work function", "of": {"face": "(1 0 1)", "termination": "La, with Pd at 0.17 Å, La at 0.34 Å and Ga at 0.52 Å beneath it as cut"}, "method": {"name": "r²SCAN on a slab", "program": "our DFT code", "known_error": "In our r²SCAN tests, work functions were 0.2 eV too low on average and up to 0.7 (37 faces of 16 crystals), and five elements' mean surface energies within 21% of measurement; compounds' are untested."}, "notes": ["The surface stress is rough: in our test on one face of a metal, it went from 0.8 to 1.9 N/m with the mesh and the thickness.", "The cut breaks 12.2 La–Ga (3.33 to 3.39 Å), 12.2 La–La (3.75 to 3.79 Å), 12.2 La–Pd (2.92 to 3.38 Å) and 4.1 Pd–Ga (2.67 Å) bonds per nm², for the two new faces together.", "The slab is bare and stoichiometric. A learned potential (PET-OMat) chose its cut and starting positions, from which r²SCAN relaxed it. A reconstruction may have been missed, and no other thickness was tried."], "caution": "The crystal's structure or ground state is in some doubt; see the notes after the results.", "structure": {"cell": {"a": 7.289, "b": 4.642, "c": 7.707}, "sites": [["La", "4c", 0.0319, 0.25, 0.192], ["Pd", "4c", 0.2903, 0.25, 0.9023], ["Ga", "4c", 0.1638, 0.25, 0.5772]], "relaxed_in": "r²SCAN", "starting_structure": "a calculated one from the Open Quantum Materials Database", "slab": {"atoms": 24, "thickness_A": 10.6, "surface_cell": {"a": 4.64, "b": 10.61, "gamma": 90.0}}}, "values": {"surface_energy_J_per_m2": 0.89, "work_function_eV": 2.59, "tensile_surface_stress_averaged_over_directions_N_per_m": 1.2, "outer_atoms_move_out_from_slab_middle_A": {"La": -0.19}}, "ground_state": {"method": "r²SCAN", "program": "our DFT code", "energy_above_hull_meV_per_atom": 0, "magnetic_order": "none"}, "notes_on_the_results": {"notes": ["The remaining notes are on the crystal's structure and ground state.", "Only estimates put some other structures of this formula higher, so one may still be lower. They rest partly on a stored DFT result in ABINIT's r²SCAN, shifted by a fit to the scale of our DFT code's r²SCAN, and partly on a structure that a learned potential relaxed, and DFT didn't."]}, "run_times": {"this_property": ["The learned potential PET-OMat, first guess at the structure, which DFT may not use (12 atoms): 10 s on 4 vCPUs (AMD EPYC).", "The learned potential PET-OMat, screening and relaxations of candidate slabs, 3 runs (at most 112 atoms): from 49 s (1 face) to 4.2 min (13 faces) on 16 vCPUs (AMD EPYC), summing to 5.9 min.", "Our DFT code, r²SCAN relaxation in a fixed cell (24 atoms, 32 k-points, cell with vacuum, 6 steps): 2.4 min on 4 vCPUs (Intel Xeon 6975P-C).", "Our DFT code, r²SCAN single point, 3 runs: from 54 s (12 atoms, 864 k-points) to 4.7 min (24 atoms, 72 k-points, cell with vacuum) on 4 vCPUs, summing to 7.0 min.", "Our DFT code, r²SCAN relaxation in a fixed cell, 4 runs (24 atoms, 40 k-points, cell with vacuum): from 28 s (6 steps) to 46 s (5 steps) on 16 vCPUs, summing to 2.2 min.", "Our DFT code, r²SCAN single point, 5 runs: from 20 s (12 atoms, 864 k-points) to 1.9 min (24 atoms, 96 k-points, cell with vacuum) on 16 vCPUs, summing to 4.1 min.", "Together these used 3.9 vCPU-hours.", "These runs were for 5 cuts of its faces together."]}}